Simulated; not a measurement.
{"formula": "BaAuGa", "space_group": "P6_3/mmc", "property": "electric field gradients and quadrupole couplings", "method": {"name": "r²SCAN", "program": "dft", "known_error": "These runs use the DFT code's usual PAW data, as the ground state did."}, "notes": ["The gradients are for atoms at rest. Vzz is the tensor's principal value of largest size. A coupling is the size of eQVzz/h, for the isotope's tabulated quadrupole moment Q (Stone, IAEA, INDC(NDS)-0833, 2021).", "Spin–orbit coupling is left out, which can move the gradients at and beside Au. In our tests it moved some heavy elements' by next to nothing, and Bi's in Bi₂Se₃ by over half.", "The gradients are those of the magnetic state, whose order, uneven filling of the orbitals or slight distortion can give a site a gradient or an asymmetry that the structure's symmetry forbids. Where it makes a site's atoms differ, the largest is given. An NQR line leaves out the hyperfine field of that order, which would split it."], "caution": "Some of these results are doubtful; see the notes after them.", "structure": {"cell": {"a": 4.55, "c": 9.546}, "sites": [["Ba", "2a", 0, 0, 0], ["Au", "2c", "1/3", "2/3", 0.25], ["Ga", "2d", "1/3", "2/3", 0.75]], "relaxed_in": "r²SCAN", "starting_structure": "a calculated one from the Alexandria database"}, "values": {"sites": {"Ba": {"Vzz_1e21_V_per_m2": -10.0, "asymmetry": 0.38, "isotope": "137Ba", "quadrupole_coupling_size_MHz": 57.3, "highest_NQR_line_MHz": 29.3}, "Au": {"Vzz_1e21_V_per_m2": 32.8, "asymmetry": 0.06, "Vzz_axis": "along c", "isotope": "197Au", "quadrupole_coupling_size_MHz": 433, "highest_NQR_line_MHz": 217}, "Ga": {"Vzz_1e21_V_per_m2": 5.27, "asymmetry": 0.0, "isotope": "69Ga", "quadrupole_coupling_size_MHz": 21.8, "highest_NQR_line_MHz": 10.9}}}, "ground_state": {"method": "r²SCAN", "program": "dft", "energy_above_hull_meV_per_atom": 74, "magnetic_order": "antiferromagnetic"}, "notes_on_the_results": {"notes": ["By Löwdin's projections in the DFT code, Au's d orbitals hold 9.62 electrons, and dxy + dx²−y² − (dxz + dyz)/2 − dz² is −0.06, with z along the axis of Vzz. These counts move charge from anions to cations, so they compare only between sites with like neighbours, and to about 0.03 electron. A positive imbalance makes Vzz more positive, but uneven p orbitals, which aren't counted, often outweigh it.", "The gradient at Au is less sure than the known error says. Those of linear gold(I) were 11 to 38% too small, and those of square-planar gold(III) up to 1.9 mm/s off, most of all where the measured one is near zero.", "At Ba and Ga, a coarser mesh of k-points may change the gradient by up to a quarter, or by 0.04 × 10²¹ V/m² where it is small.", "The remaining notes are on the crystal's structure and ground state.", "The crystal lies 74 meV per atom above another structure of this formula, one from OQMD in space group P2_13.", "Only some starts reach its moments, and DFT often gives such a metal moments that the real one lacks, so this one's may not be real.", "In its magnetic order, a distortion strains the crystal by up to 0.7%, which is averaged out in the structure that is given."]}, "run_times": {"this_property": ["r²SCAN single point with electric field gradients (12 atoms, 540 k-points, spin-polarised): 54 s on 16 vCPUs (Intel Xeon).", "r²SCAN single point with electric field gradients on a coarser k-mesh as a check (12 atoms, 270 k-points, spin-polarised): 2.5 min on 4 vCPUs (Intel Xeon).", "r²SCAN single point (12 atoms, 360 k-points, spin-polarised): 83 s on 16 vCPUs (Intel Xeon).", "Together these used 46 vCPU-minutes."]}}